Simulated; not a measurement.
{"formula": "Nb2O5", "space_group": "I4/mmm", "property": "Seebeck coefficient against doping and temperature", "of": {"carriers": "holes"}, "method": {"name": "Boltzmann equation at a constant relaxation time, on HSE06's bands with spin–orbit coupling, as our own script fitted them to its levels and r²SCAN's", "program": "The DFT code and BoltzTraP2 26.3.1", "known_error": "In our only tests with gaps over 1 eV in r²SCAN, on three oxides and TiCoSb, whose gaps reach 2.2 eV, it fell short of all 14 measured coefficients, typically by a third. Our checks add no k-points between the lines that a note describes, so a value can occasionally be off by several times what they show, above all where many bands cross near an edge, as in a supercell."}, "notes": ["Each mass is that of one parabolic band with as many holes and the same conductivity or Seebeck coefficient.", "While one sign of carrier conducts, the coefficient depends on how the relaxation time changes with energy, and not on its length. The second set of values has scattering in proportion to the density of states, which in doped crystals missed measurements by more, nearly always falling short, and sometimes had the wrong sign.", "Doping only moves the Fermi level in the static crystal's bands, which is crude at 10²¹ per cm³. Phonon drag and polarons are left out, and whether the crystal can be so doped or so heated isn't calculated.", "The remaining notes are on the crystal's structure and ground state.", "A real form can lie above another if it is made at high pressure or temperature. DFT can also misrank two forms, as r²SCAN puts rutile above anatase, and hcp Co above bcc.", "The gap in r²SCAN is typically 20 to 30% too narrow, by our tests."], "caution": "Some of these results are doubtful; see the notes after them.", "structure": {"cell": {"a": 20.457, "c": 3.802}, "sites": [["Nb", "8i", 0.1313, 0, 0], ["Nb", "8i", 0.4003, 0, 0], ["Nb", "16l", 0.1351, 0.2662, 0], ["O", "8h", 0.0698, 0.0698, 0], ["O", "8h", 0.2061, 0.2061, 0], ["O", "8j", 0.0665, 0.5, 0], ["O", "8j", 0.3554, 0.5, 0], ["O", "16l", 0.0693, 0.2099, 0], ["O", "16l", 0.0687, 0.3475, 0], ["O", "16l", 0.2104, 0.3513, 0]], "relaxed_in": "r²SCAN", "starting_structure": "a calculated one from the Materials Project"}, "values": {"net_doping_per_cm3": [1e+18, 1e+19, 1e+20, 1e+21], "seebeck_coefficient_microvolt_per_K": {"300 K": [740, 542, 345, 159], "600 K": [804, 605, 407, 207], "900 K": [827, 628, 430, 227]}, "seebeck_coefficient_with_scattering_by_density_of_states_microvolt_per_K": {"300 K": [718, 520, 322, 149], "600 K": [820, 622, 425, 234], "900 K": [852, 654, 455, 254]}, "seebeck_coefficient_by_axis_microvolt_per_K": {"a": {"300 K": [null, null, null, null], "600 K": [null, null, null, null], "900 K": [null, null, null, null]}, "c": {"300 K": [740, 542, 344, 159], "600 K": [804, 605, 407, 207], "900 K": [826, 628, 429, 227]}}, "conductivity_over_relaxation_time_1e18_per_ohm_m_s": {"300 K": [0.0022, 0.022, 0.22, 2.4], "600 K": [0.0025, 0.025, 0.25, 2.6], "900 K": [0.0027, 0.027, 0.27, 2.8]}, "conductivity_over_relaxation_time_by_axis_1e18_per_ohm_m_s": {"a": {"300 K": [null, null, null, null], "600 K": [null, null, null, null], "900 K": [null, null, null, null]}, "c": {"300 K": [0.0066, 0.066, 0.66, 7.0], "600 K": [0.0074, 0.074, 0.74, 7.7], "900 K": [0.0079, 0.079, 0.8, 8.2]}}, "fermi_level_below_the_valence_band_top_eV": {"300 K": [-0.17, -0.11, -0.05, 0.04], "600 K": [-0.37, -0.25, -0.13, 0.01], "900 K": [-0.58, -0.41, -0.22, -0.03]}, "conductivity_mass_in_electron_masses": {"300 K": [13, 13, 13, 12], "600 K": [11, 11, 11, 11], "900 K": [10, 10, 10, 10]}, "seebeck_mass_in_electron_masses": {"300 K": [6.8, 6.8, 6.7, 6.7], "600 K": [5.5, 5.5, 5.5, 5.1], "900 K": [4.4, 4.4, 4.4, 4.0]}, "highest_power_factor_over_relaxation_time_1e10_W_per_m_K2_s": {"300 K": 6.0, "600 K": 11, "900 K": 14}, "doping_at_that_power_factor_per_cm3": {"300 K": 1e+21, "600 K": 1e+21, "900 K": 1e+21}, "seebeck_coefficient_at_that_power_factor_microvolt_per_K": {"300 K": 159, "600 K": 207, "900 K": 227}, "gap_of_these_bands_eV": 2.85}, "ground_state": {"method": "r²SCAN", "program": "dft", "energy_above_hull_meV_per_atom": 16, "magnetic_order": "none"}, "notes_on_the_results": {"notes": ["The holes are so heavy that they may hop rather than move in bands, which the calculation assumes.", "The bands are r²SCAN's, corrected by a fit to HSE06's own levels at 33 k-points. Near the edges the fit misses a point that is left out of it by about 5 meV, on average.", "The bands have a gap of 2.85 eV, against a gap of 1.98 eV in r²SCAN with spin–orbit coupling.", "The sums count the calculated bands' states within 1.2 eV of the band edges, with BoltzTraP2's limit on the Fermi function's argument (fd._FD_XMAX) set to 60. For the second set, our script finds the mean squared velocity at each energy in bins of 0.005 meV, on up to eight randomly shifted k-meshes.", "BoltzTraP2 interpolated the bands from 183 k-points that symmetry leaves distinct, and misses further points near the edges by about 1 meV. The crystal's lattice planes lie up to 14.5 Å apart, so each k-point near a band edge was put on a line of 16 across the zone, at right angles to those planes. As a check, the sums were repeated with lines of half as many, with other random shifts. That changes the given tables of Seebeck coefficients and conductivities by 1% or less, with a coefficient's size taken as at least 86 μV/K and at most 500. The values along an axis are null wherever it conducts under 2% as well as the best, since the fit's errors of a few meV can exceed the bands' own dispersion along it.", "The values without an axis are for grains of all orientations side by side. It can conduct under 5% as well in the plane of a and b as it does at best, so the coefficient there is of little use.", "The highest power factor is sought among the dopings of 10¹⁷ to 10²¹ per cm³ that give the coefficient the carriers' own sign, and leave the Fermi level within 0.5 eV of the gap. At 300, 600 and 900 K it is still rising at one of those limits.", "The remaining notes are on the crystal's structure and ground state.", "The crystal lies 16 meV per atom above another structure of this formula, a measured one (COD 1528678) in space group C2/c."]}, "run_times": {"this_property": ["r²SCAN+SOC single point with band energies, 5 runs (56 atoms, 12 k-points): from 38 s (bands at 3 k-points) to 2.0 min (bands at 25 k-points) on 16 vCPUs (AMD EPYC), summing to 6.3 min.", "Gaussian-process model of a hybrid's correction to the bands, 3 runs: 1 to 2 s each on 4 vCPUs (AMD EPYC), summing to 5 s.", "HSE06+SOC single point with band energies, 5 runs (56 atoms, 5 k-points, bands at 6 k-points, light settings): 4.6 to 5.4 min each on 32 vCPUs (Intel Xeon), summing to 25 min.", "r²SCAN+SOC single point with band energies, 5 runs (56 atoms, 12 k-points): from 2.2 min to 5.0 min (both of those: bands at 30 k-points) on 16 vCPUs (Intel Xeon), summing to 17 min.", "BoltzTraP2, band interpolation and Boltzmann transport, 2 runs (56 atoms, 26 bands): 12 s (92 irreducible k-points) and 13 s (183 irreducible k-points) on 4 vCPUs (AMD EPYC).", "Together these used 19 vCPU-hours."]}}